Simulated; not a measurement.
{"series": "Al in place of Ge at the dislocations of Ge", "what_changes": "the dislocation", "about": "These values are gathered from the members' own records, and the series may have further members that aren't given here. A pair of members is compared in the methods that have both. The methods disagree on it if two put it in opposite orders, each by more than any stated margin, and it's otherwise too close to tell if one is within that margin. Signs are counted likewise. A percentage is null where the mean size is within the margin. Agreement between methods doesn't show that they're right.", "quantities": [{"quantity": "the binding energy at the best place found, with the Fermi level at mid-gap unless a note says otherwise, in eV (positive for attraction)", "methods_and_checks": ["Plane-wave PAW DFT, on periodic arrays of dislocations 1 to 4 nm apart. r²SCAN relaxed the structures, and the other methods are single points. This kind of calculation missed its small check against measurements. In Si, r²SCAN binds neutral O 44% and neutral B 90% more strongly than measured, and neutral Au 53% more weakly, though measurements average over sites. A weaker check of sites, mostly against images of nitride alloys, passed with 9 of 10: in eight cases in GaN, AlN and diamond (four from one experiment) r²SCAN puts the solute on the observed side of the core, as its size alone would, and in GaN it picks the dislocation that gathers more Al, but not the one that gathers more Mg. Binding energies in other hosts, and the charge levels, are unchecked."], "members": [{"member": "30° Shockley partial", "note": "Its charge is −1 at the core and −1 in the perfect crystal. Its record lists doubts.", "r²SCAN": 0.22, "HSE06": 0.24, "dielectric-dependent r²SCAN hybrid": 0.23}, {"member": "90° Shockley partial (double period)", "note": "Its charge is −1 at the core and −1 in the perfect crystal. Its record lists doubts.", "r²SCAN": 0.32, "HSE06": 0.34, "dielectric-dependent r²SCAN hybrid": 0.34}, {"member": "90° Shockley partial (single period)", "note": "Its charge is −1 at the core and −1 in the perfect crystal. Its record lists doubts.", "r²SCAN": 0.3, "HSE06": 0.32, "dielectric-dependent r²SCAN hybrid": 0.31}, {"member": "Lomer edge dislocation", "note": "Its charge is −1 at the core and −1 in the perfect crystal. Its Fermi level is 12% of the way up the gap. In r²SCAN the clean cell would itself take up charge at that Fermi level, so the neutral line isn't the true reference there. Its record lists other doubts.", "r²SCAN": 0.59, "HSE06": 0.63, "dielectric-dependent r²SCAN hybrid": 0.61}, {"member": "perfect screw dislocation (glide set)", "note": "Its charge is −1 at the core and −1 in the perfect crystal. Its Fermi level is 48% of the way up the gap. In r²SCAN the clean cell would itself take up charge at that Fermi level, so the neutral line isn't the true reference there. Its record lists other doubts.", "r²SCAN": 0.21, "HSE06": 0.22, "dielectric-dependent r²SCAN hybrid": 0.22}], "agreement": {"margin": 0.03, "all methods": {"on_each_member's_sign": {"agree": 5, "disagree": 0}, "on_each_pair's_order": {"agree": 8, "disagree": 0, "too_close_to_tell": 2}}, "HSE06 against r²SCAN": {"on_each_member's_sign": {"agree": 5, "disagree": 0}, "on_each_pair's_order": {"agree": 8, "disagree": 0, "too_close_to_tell": 2}, "mean_difference": 0.022, "mean_absolute_difference_as_percent_of_the_mean_size": 6.7, "mean_absolute_difference_in_changes_between_members_as_percent_of_their_mean_size": 7.0}, "dielectric-dependent r²SCAN hybrid against r²SCAN": {"on_each_member's_sign": {"agree": 5, "disagree": 0}, "on_each_pair's_order": {"agree": 8, "disagree": 0, "too_close_to_tell": 2}, "mean_difference": 0.014, "mean_absolute_difference_as_percent_of_the_mean_size": 4.3, "mean_absolute_difference_in_changes_between_members_as_percent_of_their_mean_size": 3.5}}}]}